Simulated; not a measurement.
{"formula": "Sr2Pd3SnGe4", "space_group": "P-4m2", "property": "optical response and colour of a metal", "method": {"name": "r²SCAN", "program": "dft", "known_error": "In our tests on 21 metals, its reflectance near 633 nm missed the measured one by 4 percentage points in the median, but by 19 to 28 in copper, TiN and AuAl₂, and in an earlier test by 38 in VN."}, "notes": ["The spectrum is that of independent particles, without local fields or spin–orbit coupling. The free electrons' damping isn't calculated, but taken as 0.1 eV. The transitions between bands are smeared by 0.1 eV, and their lifetimes, which would smooth peaks and dips, are left out.", "A reflectance is a flat surface's at normal incidence, and the colour is that of its mirror reflection in daylight. They and ε are means over polarisations. The film is free-standing and has that mean ε, and the sunlight is AM1.5G. The sphere is far smaller than the wavelength, and a value for a range is a mean over photon energy.", "The lowest plasmon is taken as the first energy at which ε₁ rises through zero with an ε₂ under 2, or under 5 if that zero is sharp. The strongest peak of energy loss can lie far higher. Over 8 eV ε₁ often grazes zero, so the plasmon can be many eV wide, and another zero could have counted. Its energy hasn't been tested against measurement."], "structure": {"cell": {"a": 4.363, "c": 10.937}, "sites": [["Sr", "2g", 0, 0.5, 0.262], ["Pd", "1a", 0, 0, 0], ["Pd", "2g", 0, 0.5, 0.6207], ["Sn", "1b", 0.5, 0.5, 0], ["Ge", "1c", 0.5, 0.5, 0.5], ["Ge", "1d", 0, 0, 0.5], ["Ge", "2g", 0, 0.5, 0.8478]], "relaxed_in": "r²SCAN", "starting_structure": "a calculated one from the Alexandria database"}, "values": {"unscreened_plasma_energy_of_free_electrons_eV": 4.29, "least_unscreened_plasma_energy_over_polarisations_eV": 2.88, "polarisation_of_plasmon_and_onset": "across c", "lowest_plasmon_eV": 13.02, "interband_onset_eV": null, "reflectance_percent": {"450 nm": 45, "550 nm": 52, "633 nm": 58, "650 nm": 58}, "permittivity_at_633_nm": {"ε1": -5.7, "ε2": 16}, "interband_ε2": {"0.5 eV": 85, "0.75 eV": 44, "1 eV": 25, "1.25 eV": 20, "1.5 eV": 18, "2 eV": 15, "3 eV": 9.9, "5 eV": 7.1}, "plasmonic_quality_−ε1/ε2_at_633_nm": 0.36, "colour_CIELAB": {"L*": 78, "a*": 3, "b*": 8, "C*": 8}, "sunlight_absorbed_by_an_opaque_piece_percent": 41, "daylight_through_a_10_nm_film_percent": 34, "width_of_hyperbolic_range_eV": 0.0, "absorption_of_a_small_sphere_in_water_um2_per_um3": {"400 to 700 nm": 22, "700 to 1350 nm": 6.6}, "mean_interband_ε2_from_800_to_2500_nm": 34}, "ground_state": {"method": "r²SCAN", "program": "dft", "energy_above_hull_meV_per_atom": 40, "magnetic_order": "none"}, "notes_on_the_results": {"notes": ["The free electrons' plasma energy is 4.29 eV (4.8 across c and 2.9 along c). The plasmon is given for light polarised across c, where the crystal conducts best. That polarisation's ε₁ first rises through zero at 3.19 eV, but with an ε₂ of 8.3 that is too damped to count as a plasmon. The lowest zero that is sharp, or has little loss, is the plasmon at 13.02 eV.", "For light polarised across c, the ε₂ of the transitions between bands is already over 1 at 0.3 eV, the lowest energy that is looked at, so no onset is given. A clear window, in which it stays under 1 just above the plasmon, is looked for only where the plasmon lies under 5 eV.", "At 633 nm, by axis, ε is −7.6 + 17i across c and −2.1 + 14i along c. Depending on the polarisation, it reflects 61% across c and 51% along c, a contrast of 10 points.", "The absorption of a small sphere of it in water has no strong, clear peak between 0.5 and 5 eV, but rises to 65 μm² per μm³ by 5 eV. The sphere's plasmon needs ε₁ near −3.5 and a small ε₂.", "From 2.21 eV to 3.19 eV, ε₁ is negative for one polarisation and positive for another, and that is the widest of several such stretches. But to count as hyperbolic it has to be larger in size than ε₂ in both, and no such range is 0.05 eV wide. Within that stretch it comes nearest at 2.44 eV, where ε is −2.9 + 9.7i across c and 2.3 + 12i along c."]}, "run_times": {"this_property": ["r²SCAN single point with independent-particle optics (10 atoms, 294 k-points, 147-point k-mesh for the optics, 159 bands, k·p interpolation between the k-points): 1.9 min on 4 vCPUs (Intel Xeon)."]}}